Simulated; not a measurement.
{"material": "RhIn", "space_group": "Pm-3m (221)", "method": "Plane-wave PAW DFT in our DFT code, on a perfect, fully ordered crystal, which may really be disordered, or stable only at another pressure or temperature. The main method, r²SCAN, relaxed it at 0 K within its space group, and searched its primitive cell for a lower electronic or magnetic state. Its Fermi surface is in r²SCAN, PBEsol, LAK (the meta-GGA of Lebeda, Aschebrock and Kümmel), HSE06 and r²SCAN with spin–orbit coupling, all from that structure and any moments, with no further search. Spin–orbit coupling is left out unless it's named. The interpolated bands were cut into sheets at a row of energies, for a thermal mean at 295 K, and Chambers's formula was summed over the electrons' semiclassical orbits on them, without magnetic breakdown. Except in any section on phonons, the scattering isn't calculated. Every state is assumed to have either the same mean free path λ or the same relaxation time, whose size then cancels from the weak-field Hall coefficient.", "definitions": "The Hall tensor R is that of E = (R B) × J, and is negative for electrons. Its mean is a third of its trace. The Hall density is 1/|eR|, from that mean, and counts the carriers only for a single round pocket. ρλ is the resistivity times an equal path, and its mean is that of the mean conductivity. The Hall mobility is the size of the mean R over the mean resistivity, so in an anisotropic metal it mixes directions. It's left out where the anisotropy is extreme, or puts it above the mobility for every choice of axes. The ballistic conductance is per area of the named plane. x lies along a, y in the plane of a and b, and z at right angles to both.", "tests": "Our tests, as shares of a Hall tensor's largest component (or of 0.5e-10 m³/C, if that is more), for assumed scattering: in the main method, finer meshes and sheets moved about 4,000 metals' tensors at 0 K by a median 0.3%, about one in 100 by over 10%, and the worst by 56%. Our own sum over the triangles stands in for the orbits where the usual sheets failed, where ρλ differs over tenfold between directions, or where the tensors at 0 and 295 K lie very far apart. In PBEsol, VASP with BoltzTraP2 repeated 131 cells of up to 8 atoms within a median 2.5% for equal paths and 5% for equal times, though a tenth were over about 20% off, and the worst 73%. The finer settings moved the mean transverse magnetoresistance at 100 T nm by a median 0.3% of itself and up to 20%, where it's over 0.001%. HSE06's k-mesh is twice as coarse as the others', and neither it nor the phonons' meshes were tested.", "lab_check": "Our Hall coefficients missed their lab check, which was fixed beforehand for equal paths. In 15 nonmagnetic compounds at room temperature, two of them silicides and none an aluminide, the main method's differed from the measured ones by a median 59%, with one sign wrong, and 5 of 14 elements' signs were wrong too. For equal times the compounds' differed by 57%, with no sign wrong. With the phonons' own scattering they differed by 39%, with no sign wrong, in the 14 that gave a value. Most of the measurements are of films or were read off figures, and three doubtful ones were left out. Other studies of three of our worst misses, which we looked for only afterwards, differ from those used by up to tenfold and lie nearer to ours, so these figures may overstate our errors up to twofold.", "series": ["Crystals in Pm-3m with 1 In and 1 X in the primitive cell: Hall coefficients", "Crystals in Pm-3m with 1 Rh and 1 X in the primitive cell: Hall coefficients"], "doubts": ["Some of these results are doubtful; see the notes after them."], "with_the_phonons'_scattering": {"method": "The linearised Boltzmann equation was solved at 295 K, at each functional's own 0 K lattice and without spin–orbit coupling, with harmonic phonons and their couplings from density-functional perturbation theory. It leaves out thermal expansion, anharmonicity, defects and all other scattering. The mean free path is ρλ over the resistivity, averaged over three axes.", "no_result": {"r²SCAN": "Its harmonic phonons have imaginary modes, of up to 1.6i meV, beside which the scattering has no converged value.", "PBEsol": "Its harmonic phonons have imaginary modes, of up to 2i meV, beside which the scattering has no converged value.", "RPBE": "Its harmonic phonons have imaginary modes, of up to 1.7i meV, beside which the scattering has no converged value."}}, "Hall_coefficient_at_295_K_for_assumed_scattering_1e-10_m3_C": {"r²SCAN": {"equal_mean_free_paths": -1.85, "equal_relaxation_times": 1.81}, "PBEsol": {"equal_mean_free_paths": -1.75, "equal_relaxation_times": 1.79}, "LAK": {"equal_mean_free_paths": -2.04, "equal_relaxation_times": 1.82}, "HSE06": {"equal_mean_free_paths": -2.2, "equal_relaxation_times": 1.77}, "r²SCAN with spin–orbit coupling": {"equal_mean_free_paths": -1.89, "equal_relaxation_times": 1.85}}, "its_mean_for_equal_paths": {"sign": "All 5 methods with a value have it negative, though they share that assumption.", "range_across_methods_1e-10_m3_C": 0.45, "as_percent_of_their_mean_size": 23.0, "equal_times_give_the_opposite_sign_in": ["r²SCAN", "PBEsol", "LAK", "HSE06", "r²SCAN with spin–orbit coupling"]}, "by_band_in_r²SCAN_for_equal_paths": {"about": "The bands near the Fermi level, upwards in energy, but for those with next to no part. Two that a screw axis sticks together on a face of the zone count as one.", "bands": [{"percent_of_the_conductivity": 37.3, "part_of_the_mean_Hall_coefficient_1e-10_m3_C": 1.33}, {"percent_of_the_conductivity": 62.7, "part_of_the_mean_Hall_coefficient_1e-10_m3_C": -3.18}]}, "magnetoresistance": {"about": "The rise of the resistivity in a field, in % and to no finer than 0.001, for equal paths. It depends only on the field times the path. A mean is over fields and currents along x, y and z. These values have no lab check.", "transverse_mean": {"r²SCAN": {"100 T nm": 0.75, "1000 T nm": 29.0}, "PBEsol": {"100 T nm": 0.72, "1000 T nm": 28.0}, "LAK": {"100 T nm": 0.76, "1000 T nm": 29.0}, "HSE06": {"100 T nm": 0.7, "1000 T nm": 28.0}, "r²SCAN with spin–orbit coupling": {"100 T nm": 0.74, "1000 T nm": 28.0}}, "longitudinal_mean": {"r²SCAN": {"100 T nm": 0.083, "1000 T nm": 1.9}, "PBEsol": {"100 T nm": 0.079, "1000 T nm": 1.9}, "LAK": {"100 T nm": 0.083, "1000 T nm": 1.9}, "HSE06": {"100 T nm": 0.076, "1000 T nm": 1.7}, "r²SCAN with spin–orbit coupling": {"100 T nm": 0.085, "1000 T nm": 2.0}}}, "Fermi_surface": {"r²SCAN": {"rho_lambda_1e-16_ohm_m2": 13.4, "mean_speed_1e5_m_s": 6.98, "ballistic_conductance_1e15_S_m2": {"(001)": 0.59, "(110)": 0.543, "(111)": 0.561}}, "PBEsol": {"rho_lambda_1e-16_ohm_m2": 13.0, "mean_speed_1e5_m_s": 6.51, "ballistic_conductance_1e15_S_m2": {"(001)": 0.605, "(110)": 0.559, "(111)": 0.576}}, "LAK": {"rho_lambda_1e-16_ohm_m2": 14.2, "mean_speed_1e5_m_s": 7.38, "ballistic_conductance_1e15_S_m2": {"(001)": 0.562, "(110)": 0.51, "(111)": 0.525}}, "HSE06": {"rho_lambda_1e-16_ohm_m2": 15.5, "mean_speed_1e5_m_s": 8.96, "ballistic_conductance_1e15_S_m2": {"(001)": 0.525, "(110)": 0.464, "(111)": 0.476}}, "r²SCAN with spin–orbit coupling": {"rho_lambda_1e-16_ohm_m2": 13.4, "mean_speed_1e5_m_s": 6.96, "ballistic_conductance_1e15_S_m2": {"(001)": 0.587, "(110)": 0.54, "(111)": 0.557}}}, "at_0_K": {"Hall_coefficient_1e-10_m3_C": {"r²SCAN": {"equal_mean_free_paths": -2.79, "equal_relaxation_times": 1.79}}, "largest_change_of_a_component_with_finer_meshes_and_sheets_in_r²SCAN": {"equal_mean_free_paths": {"1e-10_m3_C": 0.003, "percent_of_the_largest_component": 0.1}, "equal_relaxation_times": {"1e-10_m3_C": 0.001, "percent_of_the_largest_component": 0.1}}}, "copper_calculated_likewise": {"Hall_coefficient_at_295_K_1e-10_m3_C": {"with_the_phonons'_scattering": {"r²SCAN": -0.399, "PBEsol": -0.389, "RPBE": -0.477}, "equal_mean_free_paths": {"r²SCAN": -0.357, "PBEsol": -0.358, "LAK": -0.35, "HSE06": -0.375}, "equal_relaxation_times": {"r²SCAN": -0.452, "PBEsol": -0.453, "LAK": -0.444, "HSE06": -0.472}}, "transverse_magnetoresistance_at_100_T_nm_percent": {"r²SCAN": 0.027, "PBEsol": 0.027, "LAK": 0.027, "HSE06": 0.028}}, "structure_in_r²SCAN": {"conventional_cell": {"lengths_A": [3.2049, 3.2049, 3.2049], "angles_deg": [90.0, 90.0, 90.0]}, "primitive_vectors_A": [[3.2049, 0.0, 0.0], [0.0, 3.2049, 0.0], [0.0, 0.0, 3.2049]], "fractional_sites": [["Rh", 0.0, 0.0, 0.0], ["In", 0.5, 0.5, 0.5]]}, "notes_on_the_results": {"doubts": ["Its lattice has imaginary harmonic phonons at 295 K in r²SCAN, PBEsol and RPBE, of up to 2i meV. Whether the real crystal keeps this structure wasn't calculated.", "The mean Hall coefficient's sign depends on the scattering: r²SCAN's for equal paths is the opposite of that for equal times, and so may be wrong."]}, "run_times": ["r²SCAN relaxation of the crystal, with a search for lower electronic states, in our DFT code (2 atoms): 21 s on 32 vCPUs (AMD EPYC).", "r²SCAN Fermi sheets at 295 K, with their orbits in a magnetic field, in our DFT code (2 atoms): 40 s on 16 vCPUs (Intel Xeon).", "r²SCAN Fermi sheets at 0 K, with their orbits in a magnetic field, in our DFT code, 2 runs (2 atoms): 9 to 10 s each on 16 vCPUs (AMD EPYC, AMD EPYC 9755).", "PBEsol Fermi sheets at 295 K, with their orbits in a magnetic field, in our DFT code (2 atoms): 53 s on 16 vCPUs (Intel Xeon).", "LAK Fermi sheets at 295 K, with their orbits in a magnetic field, in our DFT code (2 atoms): 17 s on 16 vCPUs (AMD EPYC).", "HSE06 Fermi sheets at 295 K, with their orbits in a magnetic field, in our DFT code (2 atoms): 19 s on 16 vCPUs (AMD EPYC 9R45).", "r²SCAN with spin–orbit coupling Fermi sheets at 295 K, with their orbits in a magnetic field, in our DFT code (2 atoms): 60 s on 16 vCPUs (AMD EPYC 9755).", "r²SCAN phonons and their Hall coefficient, in our DFT code (2 atoms): 217 s on 32 vCPUs (AMD EPYC 9755).", "PBEsol relaxation of the crystal, with a search for lower electronic states, in our DFT code (2 atoms): 15 s on 32 vCPUs (Intel Xeon).", "PBEsol phonons and their Hall coefficient, in our DFT code (2 atoms): 77 s on 32 vCPUs (AMD EPYC).", "RPBE relaxation of the crystal, with a search for lower electronic states, in our DFT code (2 atoms): 16 s on 32 vCPUs (Intel Xeon).", "RPBE phonons and their Hall coefficient, in our DFT code (2 atoms): 245 s on 32 vCPUs (AMD EPYC)."]}